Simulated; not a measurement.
{"formula": "PbCuScSe2S", "space_group": "Cmcm", "property": "relaxed structure and formation energy", "method": {"name": "r²SCAN", "program": "dft", "known_error": "On compounds other than oxides and halides in our tests, it missed measured formation enthalpies by 0.06 eV per atom and volumes by 1.6% on average. Its competing phases and elements may have used any of our builds. Put on one zero, their energies agreed within 0.13 meV per atom in nine of ten, but about one magnetic run in fifty ended in another state."}, "notes": ["A learned potential took the relaxation's first steps, and DFT finished it. No distortion of lower symmetry was looked for, except any that an order of spins or orbitals brings, so the crystal may be unstable against one.", "The values with spin–orbit coupling rest on a further run, with no atom moved. All the others leave it out. In our tests on four compounds of Pb, formation energies lay 0.12 eV per atom below measured enthalpies on average without the coupling, and 0.03 below with it.", "The hull is built from a list of measured and predicted phases of these elements, in the same method. Most of those were relaxed by a learned potential and then loosely by DFT, which in a few left the potential's cell as it was.", "In our tests the cohesive energies of 22 transition metals missed by 0.4 eV per atom on average, and a compound carries its elements' errors in proportion.", "Without spin–orbit coupling, which lowers free atoms of Tl, Pb, Bi and Po, the cohesive energy is too high.", "Our list of phases has no other structure of this formula, so none was compared.", "r²SCAN puts Cu's and Ag's filled d levels too high, so such a compound's gap is typically 0.6 to 1.1 eV too narrow, and can close.", "With spin–orbit coupling a gap in r²SCAN is usually too narrow, so it needn't be nearer the real one than the gap without."], "structure": {"cell": {"a": 3.913, "b": 13.36, "c": 9.846}, "sites": [["Pb", "4c", 0, 0.2586, 0.25], ["Cu", "4c", 0, 0.5258, 0.25], ["Sc", "4a", 0, 0, 0], ["Se", "8f", 0, 0.3627, 0.5555], ["S", "4c", 0, 0.932, 0.25]], "relaxed_in": "r²SCAN", "before_relaxation": {"source": "a calculated one from the Open Quantum Materials Database", "space_group": "Cmcm", "cell": {"a": 3.914, "b": 13.423, "c": 9.843}, "sites": [["Pb", "4c", 0, 0.2559, 0.25], ["Cu", "4c", 0, 0.5269, 0.25], ["Sc", "4a", 0, 0, 0], ["Se", "8f", 0, 0.3616, 0.5533], ["S", "4c", 0, 0.9322, 0.25]]}}, "values": {"formation_energy_eV_per_atom": -1.139, "energy_above_hull_meV_per_atom": 15, "cohesive_energy_eV_per_atom": 4.26, "band_gap_eV": 1.37, "gap_is_direct": false, "least_direct_gap_eV": 1.45, "density_g_per_cm3": 6.53, "volume_Å3_per_atom": 21.45, "magnetic_order": "none", "formation_energy_with_spin_orbit_eV_per_atom": -1.096, "band_gap_with_spin_orbit_eV": 1.01, "least_direct_gap_with_spin_orbit_eV": 1.42, "dimensions_of_bonding": 3, "is_polar": false, "nearest_neighbours_Å": {"Cu–S": 2.32, "Cu–Se": 2.43, "Sc–S": 2.62, "Pb–S": 3.03}, "neighbours": {"Pb": "2 S at 3.03 Å and 6 Se (4 at 3.18 and 2 at 3.31 Å)", "Cu": "2 S at 2.32 Å, 2 Se at 2.43 Å and 4 Sc at 3.16 Å [CuS₂Se₂ tetrahedron, angles 104 to 115°]", "Sc": "2 S at 2.62 Å, 4 Se at 2.74 Å and 4 Cu at 3.16 Å [ScS₂Se₄ octahedron]", "Se": "1 Cu at 2.43 Å, 2 Sc at 2.74 Å and 3 Pb (2 at 3.18 and 1 at 3.31 Å)", "S": "2 Cu at 2.32 Å (115° apart), 2 Sc at 2.62 Å and 2 Pb at 3.03 Å"}, "shortest_distances_of_other_pairs_Å": {"Pb–Cu": 3.57, "Pb–Pb": 3.91, "Cu–Cu": 3.91, "Sc–Sc": 3.91}, "lowest_mixture_of_other_formulas": [{"formula": "PbSe", "space_group": "Fm-3m", "share_of_atoms": 0.333, "formation_energy_eV_per_atom": -0.676, "structure_is_from": "the Materials Project"}, {"formula": "CuScS2", "space_group": "P3m1", "share_of_atoms": 0.333, "formation_energy_eV_per_atom": -1.493, "structure_is_from": "the Materials Project"}, {"formula": "CuScSe2", "space_group": "C2/m", "share_of_atoms": 0.333, "formation_energy_eV_per_atom": -1.293, "structure_is_from": "the Materials Project"}], "energy_above_that_mixture_meV_per_atom": 15}, "notes_on_the_results": {"notes": ["Through its 6 Se and 2 S, Pb shares faces with 2 Pb, edges with 4 Pb, 3 Cu and 6 Sc, and corners with 4 Cu and 4 Sc. Through its 2 Se and 2 S, Cu shares edges with 3 Pb and 4 Sc, and corners with 4 Pb and 2 Cu (Cu–S–Cu 115°). Through its 4 Se and 2 S, Sc shares edges with 6 Pb, 4 Cu and 2 Sc, and corners with 4 Pb and 2 Sc (Sc–S–Sc 139°).", "The formation energy is relative to fcc Pb, fcc Cu, hcp Sc (ferromagnetic in r²SCAN, unlike the real metal; the moments lower that metal by about 40 meV per Sc atom), trigonal Se and orthorhombic S₈.", "No moments survive from a start with parallel spins.", "The band gap is indirect, from the zone-boundary point k = (0, 1, 0) to a point near k = (0.38, 1, 0). The least direct gap lies at the zone-boundary point k = (0, 1, 0). Here k is in the reciprocal axes of the conventional cell."]}, "run_times": {"relaxation_and_ground_state": ["The learned potential PET-MAD, first guess at the structure, which DFT may not use (12 atoms): 17 s on 4 vCPUs (AMD EPYC).", "r²SCAN single point, 2 runs (12 atoms): 9 s (24 k-points) and 22 s (48 k-points, spin-polarised) on 4 vCPUs (Intel Xeon).", "r²SCAN relaxation (12 atoms, 48 k-points, 7 steps): 31 s on 4 vCPUs (Intel Xeon).", "r²SCAN relaxation (12 atoms, 160 k-points, 3 steps): 15 s on 16 vCPUs (Intel Xeon).", "r²SCAN single point with band energies (12 atoms, 48 k-points, bands at 87 k-points): 8 s on 16 vCPUs (AMD EPYC).", "r²SCAN single point with band energies, 3 runs (12 atoms, 48 k-points): from 10 s (bands at 10 k-points) to 31 s (bands at 46 k-points) on 4 vCPUs (Intel Xeon), summing to 53 s.", "r²SCAN+SOC single point with band energies, 2 runs (12 atoms, 24 k-points): 23 s (bands at 10 k-points) and 30 s (with a search for the band edges over many further k-points) on 16 vCPUs (Intel Xeon).", "Together these used 29 vCPU-minutes."]}}